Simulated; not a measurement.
{"formula": "Mg2GeSe4", "space_group": "Pnma", "property": "point defect", "of": {"defect": "Al on Mg's site", "site": ["Mg", "4a", 0, 0, 0]}, "method": {"name": "r²SCAN supercell at one k-point, searched from several starting structures in PBEsol, corrected for its size, and set against HSE06's band edges", "program": "VASP 6.6.1, with our DFT code for the band edges and the permittivity, and pydefect 0.10.1 for the correction", "known_error": "Twenty donors' levels were 0.15 eV from measured ones on average, but the seven deeper than 0.1 eV were 0.4 off and the worst 1.4; formation energies were 0.5 eV off for Schottky and Frenkel pairs, nearly all in halides, and a like calculation of neutral oxygen vacancies was 0.8 eV off."}, "notes": ["Charges from +1 to −1 were calculated, in a supercell of 56 atoms whose images lie 10.1 Å apart. There, at one mean-value k-point, away from Γ, VASP relaxed twelve defect structures with PBEsol, and then, with r²SCAN, the best at each charge that the defect held. A relaxation stops, often at its first step in the second functional, once it is predicted to gain under 4 meV more in the first or 8 meV in the second, and that gain is counted. One that runs out of steps may have up to 50 meV left. The size correction (after Kumagai and Oba) uses a static permittivity of 9.8 to 11.5 by axis. Of two sites it is on the one that is lowest at a charge of +1, by 0.25 eV in PBEsol. Its other charges were started only there, and on another site its levels may differ.", "The remaining notes are on the crystal's structure and ground state.", "The gap in r²SCAN is typically 20 to 30% too narrow, by our tests."], "caution": "Some of these results are doubtful; see the notes after them.", "structure": {"cell": {"a": 13.503, "b": 7.856, "c": 6.341}, "sites": [["Mg", "4a", 0, 0, 0], ["Mg", "4c", 0.2312, 0.25, 0.4968], ["Ge", "4c", 0.4116, 0.25, 0.9108], ["Se", "4c", 0.0709, 0.25, 0.748], ["Se", "4c", 0.4073, 0.25, 0.2787], ["Se", "8d", 0.168, 0.5157, 0.2458]], "relaxed_in": "r²SCAN", "starting_structure": "a calculated one from the Materials Project"}, "values": {"host_band_gap_eV": 2.43, "stable_charges": null, "transition_levels": [{"charges": "+1/0", "above_valence_band_eV": null, "below_conduction_band_eV": null}, {"charges": "0/-1", "above_valence_band_eV": null, "below_conduction_band_eV": null}], "formation_energy_with_fermi_level_at_valence_band_top_eV": {"+1": -0.89, "0": null, "-1": 3.52}, "formation_energy_with_fermi_level_in_mid_gap_eV": null, "growth_for_these_energies": {"favours_the_defect": "most", "chemical_potentials_from_elements_at_0_K_eV": {"Al": -1.88, "Mg": -2.52}, "in_equilibrium_with": ["elemental Ge", "solid GeSe₂ from the Materials Project", "solid MgAl₂Se₄ (structure by analogy)"]}, "unpaired_electrons": {"+1": 0, "0": 1, "-1": 0}}, "ground_state": {"method": "r²SCAN", "program": "our DFT code", "energy_above_hull_meV_per_atom": 0, "magnetic_order": "none"}, "notes_on_the_results": {"notes": ["Aligned by the mean electrostatic potential, HSE06's valence-band top lies 0.34 eV below r²SCAN's, and its conduction-band bottom 0.22 eV above r²SCAN's, whose gap is 1.87 eV with the supercell's settings. Unless it is said below, a deep level stays put while those edges move, so its depth changes by that edge's shift.", "The charges' crossing (+1/−1) lies 2.21 eV above the valence-band top.", "At a charge of +1, it has 6 Se at 2.59 to 2.62 Å, where Mg had 6 Se at 2.71 to 2.76 Å. At a charge of −1, it has 6 Se at 2.51 to 2.66 Å, where Mg had 6 Se at 2.71 to 2.76 Å. At a charge of 0 the defect has the localised electron. 25% of its orbital is on one Ge, with 56% in all on four Se nearby. The Ge's 4 bonds to Se, of 2.34 to 2.40 Å, lengthen by between 0.10 and 0.14 Å.", "The following capture's numbers are only for information, and aren't settled, since the energy of one of its two charges isn't. At a charge of 0 the defect can capture a hole from the valence-band top, which frees 2.01 eV. The atoms then move, by 2.9 amu^½ Å in mass-weighted distance, and give 0.57 eV to phonons, so the emission peaks at 1.44 eV. Of that relaxation, 0.12 eV is the correction for the cell's size, mostly for the ions' polarisation beyond it. The motion and its forces are only those within the cell. By the forces that set off that motion, the phonons' mean energy is 24 meV, and so the Huang–Rhys factor is 24. That makes the band 0.28 eV wide at half its height in the cold, and 0.42 eV at 300 K. The two states' parabolas cross 0.92 eV up, which is the classical barrier to capture without light. Any error in HSE06's gap passes into these energies.", "At a charge of 0 the electron is loosely trapped. In our tests such ones came out up to 1.1 eV deeper than in HSE06, so that charge's energy and levels aren't settled. That charge may be the lowest in mid-gap, so the energy there isn't settled.", "These numbers aren't settled, and are only for information. The charges that came out stable are +1, 0 and −1. With the Fermi level at the valence-band top, the formation energy came out at 1.12 eV at a charge of 0. A localised carrier's energy is from an orbital of the distorted cell without it, and moves with its band edge from r²SCAN to HSE06. Counted from the valence-band top, the runs put the level (+1/0) at 2.01 eV and the level (0/−1) at 2.40 eV. In mid-gap the formation energy came out at 0.33 eV.", "With the Fermi level less than 0.89 eV above the valence-band top its energy is below zero, so it would form until it had pushed the Fermi level back.", "Only the nearest neighbours are listed, so longer bonds may be left out. HSE06 often makes so wide a gap too narrow, by a few tenths of an eV or, in the widest, by over 2 eV, so levels may lie further from one edge or both than is given, and one just inside the true gap may be missed. The edges' error also passes into the formation energies of charged states, and of those with a shallow or localised carrier.", "The remaining notes are on the crystal's structure and ground state.", "Learned potentials relaxed some other structures of this formula and put them higher, and DFT didn't calculate them, so one may still be lower."]}, "run_times": {"this_property": ["Our DFT code, r²SCAN single point (28 atoms, 18 k-points): 24 s on 4 vCPUs (AMD EPYC).", "Our DFT code, HSE06 single point with band energies (28 atoms, 18 k-points, bands at 1 k-point): 2.7 min on 32 vCPUs (AMD EPYC).", "Our DFT code, r²SCAN single point with band energies (28 atoms, 32 k-points, bands at 4 k-points): 13 s on 16 vCPUs (AMD EPYC).", "Our DFT code, r²SCAN DFPT Γ-point phonons, permittivity and Born charges with their ground state (28 atoms, 24 k-points, further k-points of its own for the field's response): 5.5 min on 16 vCPUs (AMD EPYC).", "pydefect, finite-size charge corrections, 15 runs: 2 to 3 s each on 4 vCPUs, summing to 37 s.", "Its runs, timed or not, include those on the perfect crystal, and any on an element, but not those behind its hull of competing phases."]}}